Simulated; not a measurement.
{"formula": "ZrFeIr", "space_group": "Imma", "property": "plasma frequency and Fermi velocity", "method": {"name": "r²SCAN", "program": "The DFT code and BoltzTraP2 26.3.1", "known_error": "In our tests on 28 metals, its plasma frequencies missed the measured ones by 13% in the median and were mostly too high, most of all in the magnets Fe and FeSn, at 1.7 and 2.6 times the measured."}, "notes": ["BoltzTraP2 interpolated the bands from 860 irreducible k-points. The sums over the Fermi surface are at 300 K, without spin–orbit coupling, averaged over magnetic domains. The plasma frequency is Drude's, unscreened. All electrons are taken to have one mean free path λ, which isn't calculated. Correlations that make electrons heavier are left out.", "These are the figures of the magnetic order that is given, and can change much with that order.", "The remaining notes are on the crystal's structure and ground state.", "r²SCAN puts the magnetic metals Cr, Fe and Co too low in energy beside many of their compounds, so one that has been made can seem unstable, most of all where that element is among its competing phases.", "r²SCAN can give a metal moments that are too large, or that the real one lacks, and can choose the wrong order."], "caution": "The crystal's structure or ground state is in some doubt; see the notes after the results.", "values": {"plasma_frequency_eV": 2.81, "rms_fermi_velocity_1e5_m_per_s": 3.04, "resistivity_times_mean_free_path_1e-16_ohm_m2": 20.2, "lowest_plasma_frequency_eV": 2.53, "highest_plasma_frequency_eV": 3.04, "resistivity_times_mean_free_path_along_best_axis_1e-16_ohm_m2": 17.7, "resistivity_times_mean_free_path_along_worst_axis_1e-16_ohm_m2": 24.8}, "structure": {"cell": {"a": 4.912, "b": 5.39, "c": 7.196}, "sites": [["Zr", "4e", 0, 0.25, 0.622], ["Fe", "4c", 0.25, 0.25, 0.25], ["Ir", "4a", 0, 0, 0]], "relaxed_in": "r²SCAN", "starting_structure": "a calculated one from the Open Quantum Materials Database"}, "ground_state": {"method": "r²SCAN", "program": "dft", "energy_above_hull_meV_per_atom": 22, "magnetic_order": "antiferromagnetic"}, "notes_on_the_results": {"notes": ["The plasma frequency is 3.04 eV along a, 2.85 along c and 2.53 along b, with a root mean square of 2.81. On their own k-mesh, these sums have 0.52 states per eV and atom at the Fermi level.", "The resistivity times λ is 17.7 × 10⁻¹⁶ Ω m² along a, 19.5 along c and 24.8 along b, with a harmonic mean of 20.2.", "The remaining notes are on the crystal's structure and ground state.", "In its magnetic order, a distortion strains the crystal by up to 0.3%, which is averaged out in the structure that is given."]}, "run_times": {"this_property": ["r²SCAN single point with band energies, 6 runs (12 atoms, 500 k-points, spin-polarised): from 38 s (bands at 113 k-points) to 61 s (bands at 320 k-points) on 16 vCPUs (AMD EPYC), summing to 5.0 min.", "BoltzTraP2, band interpolation and Boltzmann transport, 3 runs (12 atoms): from 6 s (14 bands, 113 irreducible k-points) to 8 s (16 bands, 860 irreducible k-points) on 4 vCPUs (AMD EPYC), summing to 20 s.", "Together these used 81 vCPU-minutes."]}}